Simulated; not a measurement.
{"formula": "CoAsS", "space_group": "Pca2_1", "property": "Seebeck coefficient against doping and temperature", "of": {"carriers": "holes"}, "method": {"name": "Boltzmann equation at a constant relaxation time, on r²SCAN's bands with spin–orbit coupling", "program": "The DFT code and BoltzTraP2 26.3.1", "known_error": "In our only tests with gaps over 1 eV in r²SCAN, on three oxides and TiCoSb, whose gaps reach 2.2 eV, it fell short of all 14 measured coefficients, typically by a third."}, "notes": ["BoltzTraP2 interpolated the bands from 553 k-points that symmetry leaves distinct, and misses further points near the edges by about 1 meV.", "Each mass is that of one parabolic band with as many holes and the same conductivity or Seebeck coefficient. Those are of the holes alone, and count the undoped crystal's own among them.", "The values without an axis are for grains of all orientations side by side.", "While one sign of carrier conducts, the coefficient depends on how the relaxation time changes with energy, and not on its length. The second set of values has scattering in proportion to the density of states, which in doped crystals missed measurements by more, nearly always falling short, and sometimes had the wrong sign.", "Doping only moves the Fermi level in the static crystal's bands, which is crude at 10²¹ per cm³. Phonon drag and polarons are left out, and whether the crystal can be so doped or so heated isn't calculated.", "The remaining notes are on the crystal's structure and ground state.", "A real form can lie above another if it is made at high pressure or temperature. DFT can also misrank two forms, as r²SCAN puts rutile above anatase, and hcp Co above bcc.", "The gap in r²SCAN is typically 20 to 30% too narrow, by our tests."], "caution": "Some of these results are doubtful; see the notes after them.", "values": {"net_doping_per_cm3": [1e+18, 1e+19, 1e+20, 1e+21], "seebeck_coefficient_microvolt_per_K": {"300 K": [629, 432, 243, 89], "600 K": [730, 531, 335, 153], "900 K": [433, 575, 387, 195]}, "seebeck_coefficient_with_scattering_by_density_of_states_microvolt_per_K": {"300 K": [515, 321, 154, 28], "600 K": [644, 446, 252, 80], "900 K": [470, 505, 314, 127]}, "seebeck_coefficient_by_axis_microvolt_per_K": {"a": {"300 K": [626, 430, 242, 91], "600 K": [730, 532, 336, 154], "900 K": [461, 576, 387, 196]}, "b": {"300 K": [623, 426, 238, 86], "600 K": [725, 527, 331, 149], "900 K": [422, 571, 384, 193]}, "c": {"300 K": [640, 443, 251, 89], "600 K": [733, 535, 338, 154], "900 K": [416, 577, 390, 198]}}, "conductivity_over_relaxation_time_1e18_per_ohm_m_s": {"300 K": [0.044, 0.44, 4.3, 34], "600 K": [0.031, 0.31, 3.0, 25], "900 K": [0.041, 0.22, 2.1, 19]}, "conductivity_over_relaxation_time_by_axis_1e18_per_ohm_m_s": {"a": {"300 K": [0.047, 0.46, 4.5, 35], "600 K": [0.033, 0.32, 3.2, 27], "900 K": [0.042, 0.23, 2.2, 20]}, "b": {"300 K": [0.047, 0.47, 4.5, 34], "600 K": [0.032, 0.32, 3.1, 25], "900 K": [0.041, 0.22, 2.1, 18]}, "c": {"300 K": [0.039, 0.39, 3.8, 32], "600 K": [0.029, 0.28, 2.8, 24], "900 K": [0.039, 0.2, 2.0, 17]}}, "undoped_seebeck_coefficient_microvolt_per_K": {"600 K": 420, "900 K": 131}, "undoped_seebeck_coefficient_with_scattering_by_density_of_states_microvolt_per_K": {"600 K": 595, "900 K": 253}, "undoped_seebeck_coefficient_by_axis_microvolt_per_K": {"a": {"600 K": 468, "900 K": 175}, "b": {"600 K": 394, "900 K": 116}, "c": {"600 K": 395, "900 K": 102}}, "undoped_conductivity_over_relaxation_time_1e18_per_ohm_m_s": {"600 K": 0.00053, "900 K": 0.033}, "undoped_conductivity_over_relaxation_time_by_axis_1e18_per_ohm_m_s": {"a": {"600 K": 0.00055, "900 K": 0.033}, "b": {"600 K": 0.00056, "900 K": 0.033}, "c": {"600 K": 0.0005, "900 K": 0.031}}, "undoped_carriers_of_each_sign_per_cm3": {"600 K": 1.2e+16, "900 K": 9.1e+17}, "fermi_level_below_the_valence_band_top_eV": {"300 K": [-0.11, -0.05, 0.02, 0.11], "600 K": [-0.3, -0.19, -0.06, 0.08], "900 K": [-0.5, -0.35, -0.17, 0.02]}, "conductivity_mass_in_electron_masses": {"300 K": [0.64, 0.64, 0.66, 0.83], "600 K": [0.91, 0.91, 0.93, 1.1], "900 K": [1.3, 1.3, 1.3, 1.5]}, "seebeck_mass_in_electron_masses": {"300 K": [2.9, 2.9, 3.0, 3.1], "600 K": [3.1, 3.1, 3.1, 3.1], "900 K": [3.1, 3.1, 3.1, 3.1]}, "highest_power_factor_over_relaxation_time_1e10_W_per_m_K2_s": {"300 K": 32, "600 K": 60, "900 K": 71}, "doping_at_that_power_factor_per_cm3": {"300 K": 4e+20, "600 K": 7e+20, "900 K": 1e+21}, "seebeck_coefficient_at_that_power_factor_microvolt_per_K": {"300 K": 146, "600 K": 175, "900 K": 195}, "gap_of_these_bands_eV": 1.1}, "structure": {"cell": {"a": 5.561, "b": 5.567, "c": 5.556}, "sites": [["Co", "4a", 0.0051, 0.2408, 0], ["As", "4a", 0.1198, 0.6305, 0.1178], ["S", "4a", 0.1175, 0.1307, 0.3808]], "relaxed_in": "r²SCAN", "starting_structure": "a measured one from the Crystallography Open Database"}, "ground_state": {"method": "r²SCAN", "program": "dft", "energy_above_hull_meV_per_atom": 6, "magnetic_order": "none"}, "notes_on_the_results": {"notes": ["The undoped crystal's own electrons and holes change the coefficient by 10 μV/K or more up to 10¹⁸ per cm³ at 900 K, and the second set's often at heavier doping and lower temperature too. Those values hang on the gap, and on giving electrons and holes the same relaxation time. r²SCAN usually makes a gap too narrow. HSE06 gives these bands a gap of 1.73 eV.", "The bands have a gap of 1.10 eV, against a gap of 1.11 eV without spin–orbit coupling.", "Within 0.3 eV of their top, the valence bands have maxima at a point near k = (0.36, 0.35, 0) (4 valleys, in one spin–orbit branch), at a point near k = (0.38, 0.35, 0) (4 valleys, in one spin–orbit branch, 0.02 eV lower), at a point near k = (0.36, 0, 0.38) (4 valleys, 0.02 eV lower), at a point near k = (0, 0.38, 0.35) (4 valleys, 0.03 eV lower) and further off at other points. Here k is in the reciprocal axes of the conventional cell. Valleys with a barrier of under 15 meV between them count as one. Where the coupling parts the spins, a valley that is named for a point may lie beside it.", "The undoped values hang on the gap, and the coefficient above all on the assumption that electrons and holes have the same relaxation time. At 600 K they hold only for a perfect crystal, since a real one's defects can outnumber so few carriers. At 600 K the coefficient can be tens of μV/K off, since the sums count no state over 18 kT from the Fermi level. At 300 K the gap is too wide for the sums to give them.", "The highest power factor is sought among the dopings of 10¹⁷ to 10²¹ per cm³ that give the coefficient the carriers' own sign, and leave the Fermi level within 0.5 eV of the gap. At 900 K it is still rising at one of those limits.", "The remaining notes are on the crystal's structure and ground state.", "The crystal lies 6 meV per atom above another structure of this formula, one from the Materials Project in space group Pmn2_1."]}, "run_times": {"this_property": ["r²SCAN+SOC single point with band energies, 5 runs (12 atoms, 54 k-points): from 27 s (bands at 54 k-points) to 64 s (bands at 146 k-points) on 16 vCPUs (AMD EPYC), summing to 3.8 min.", "BoltzTraP2, band interpolation and Boltzmann transport (12 atoms, 34 bands, 553 irreducible k-points): 15 s on 4 vCPUs (AMD EPYC).", "BoltzTraP2, band interpolation and search for valleys (12 atoms, 34 bands, 553 irreducible k-points): 5 s on 4 vCPUs (AMD EPYC).", "Together these used 62 vCPU-minutes."]}}